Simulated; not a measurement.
{"formula": "Zr2ON2", "space_group": "P1", "property": "electric field gradients and quadrupole couplings", "method": {"name": "r²SCAN", "program": "dft", "known_error": "In our tests on 74 crystals, 83 quadrupole couplings of various elements lay typically 10% from the measured ones, and within 25% four times in five, though small ones can be far off."}, "notes": ["The gradients are for atoms at rest. Vzz is the tensor's principal value of largest size. A coupling is the size of eQVzz/h, for the isotope's tabulated quadrupole moment Q (Stone, IAEA, INDC(NDS)-0833, 2021). A site's number counts its element's sites in the structure's order.", "The remaining notes are on the crystal's structure and ground state.", "The gap in r²SCAN is typically 20 to 30% too narrow, by our tests."], "caution": "Some of these results are doubtful; see the notes after them.", "structure": {"cell": {"a": 8.763, "b": 8.788, "c": 8.795, "alpha": 109.5, "beta": 109.29, "gamma": 109.51}, "sites": [["Zr", "1a", 0, 0, 0], ["Zr", "1a", 0.002, 0.4952, 0.5029], ["Zr", "1a", 0.0399, 0.7778, 0.3291], ["Zr", "1a", 0.2203, 0.7395, 0.0376], ["Zr", "1a", 0.2459, 0.0341, 0.7829], ["Zr", "1a", 0.2531, 0.5277, 0.2779], ["Zr", "1a", 0.2827, 0.3107, 0.5378], ["Zr", "1a", 0.4676, 0.288, 0.2529], ["Zr", "1a", 0.4974, 0.0606, 0.5712], ["Zr", "1a", 0.5077, 0.5575, 0.0726], ["Zr", "1a", 0.5465, 0.7755, 0.821], ["Zr", "1a", 0.7257, 0.2509, 0.0369], ["Zr", "1a", 0.7554, 0.5294, 0.7891], ["Zr", "1a", 0.7674, 0.029, 0.2883], ["Zr", "1a", 0.7925, 0.8126, 0.5381], ["Zr", "1a", 0.9731, 0.2874, 0.7567], ["O", "1a", 0.2639, 0.9915, 0.024], ["O", "1a", 0.2871, 0.581, 0.5633], ["O", "1a", 0.4755, 0.9743, 0.7674], ["O", "1a", 0.4808, 0.8088, 0.0516], ["O", "1a", 0.5341, 0.2907, 0.5153], ["O", "1a", 0.7087, 0.0187, 0.5115], ["O", "1a", 0.7177, 0.2673, 0.3068], ["O", "1a", 0.9828, 0.7674, 0.058], ["N", "1a", 0.0173, 0.7601, 0.562], ["N", "1a", 0.0239, 0.2574, 0.5221], ["N", "1a", 0.0281, 0.0765, 0.8017], ["N", "1a", 0.2131, 0.2559, 0.258], ["N", "1a", 0.2237, 0.4871, 0.0161], ["N", "1a", 0.2514, 0.0681, 0.5553], ["N", "1a", 0.3017, 0.8035, 0.3201], ["N", "1a", 0.4954, 0.2976, 0.0183], ["N", "1a", 0.5122, 0.5191, 0.8178], ["N", "1a", 0.5281, 0.5617, 0.3354], ["N", "1a", 0.742, 0.7558, 0.7438], ["N", "1a", 0.7595, 0.2963, 0.8268], ["N", "1a", 0.7892, 0.7943, 0.2727], ["N", "1a", 0.7936, 0.0396, 0.0587], ["N", "1a", 0.9803, 0.494, 0.2456], ["N", "1a", 0.9938, 0.5454, 0.757]], "relaxed_in": "r²SCAN", "starting_structure": "a calculated one from the Materials Project"}, "values": {"sites": {"Zr1": {"Vzz_1e21_V_per_m2": 9.33, "asymmetry": 0.84, "isotope": "91Zr", "quadrupole_coupling_size_MHz": 39.7, "highest_NQR_line_MHz": 10.8}, "Zr2": {"Vzz_1e21_V_per_m2": 12.0, "asymmetry": 0.78, "isotope": "91Zr", "quadrupole_coupling_size_MHz": 51.0, "highest_NQR_line_MHz": 14.0}, "Zr3": {"Vzz_1e21_V_per_m2": -8.67, "asymmetry": 0.11, "isotope": "91Zr", "quadrupole_coupling_size_MHz": 36.9, "highest_NQR_line_MHz": 11.0}, "Zr4": {"Vzz_1e21_V_per_m2": -6.82, "asymmetry": 0.73, "isotope": "91Zr", "quadrupole_coupling_size_MHz": 29.0, "highest_NQR_line_MHz": 8.03}, "Zr5": {"Vzz_1e21_V_per_m2": 12.9, "asymmetry": 0.32, "isotope": "91Zr", "quadrupole_coupling_size_MHz": 54.9, "highest_NQR_line_MHz": 16.2}, "Zr6": {"Vzz_1e21_V_per_m2": 12.2, "asymmetry": 0.28, "isotope": "91Zr", "quadrupole_coupling_size_MHz": 52.0, "highest_NQR_line_MHz": 15.4}, "Zr7": {"Vzz_1e21_V_per_m2": -4.93, "asymmetry": 0.12, "isotope": "91Zr", "quadrupole_coupling_size_MHz": 21.0, "highest_NQR_line_MHz": 6.27}, "Zr8": {"Vzz_1e21_V_per_m2": -10.3, "asymmetry": 0.53, "isotope": "91Zr", "quadrupole_coupling_size_MHz": 43.9, "highest_NQR_line_MHz": 12.6}, "Zr9": {"Vzz_1e21_V_per_m2": -12.0, "asymmetry": 0.86, "isotope": "91Zr", "quadrupole_coupling_size_MHz": 51.2, "highest_NQR_line_MHz": 13.9}, "Zr10": {"Vzz_1e21_V_per_m2": -7.09, "asymmetry": 0.66, "isotope": "91Zr", "quadrupole_coupling_size_MHz": 30.2, "highest_NQR_line_MHz": 8.44}, "Zr11": {"Vzz_1e21_V_per_m2": -9.63, "asymmetry": 0.68, "isotope": "91Zr", "quadrupole_coupling_size_MHz": 41.0, "highest_NQR_line_MHz": 11.4}, "Zr12": {"Vzz_1e21_V_per_m2": -4.6, "asymmetry": 0.17, "isotope": "91Zr", "quadrupole_coupling_size_MHz": 19.6, "highest_NQR_line_MHz": 5.84}, "Zr13": {"Vzz_1e21_V_per_m2": 14.8, "asymmetry": 0.34, "isotope": "91Zr", "quadrupole_coupling_size_MHz": 63.1, "highest_NQR_line_MHz": 18.5}, "Zr14": {"Vzz_1e21_V_per_m2": 13.1, "asymmetry": 0.04, "isotope": "91Zr", "quadrupole_coupling_size_MHz": 55.8, "highest_NQR_line_MHz": 16.7}, "Zr15": {"Vzz_1e21_V_per_m2": -8.21, "asymmetry": 0.99, "isotope": "91Zr", "quadrupole_coupling_size_MHz": 34.9, "highest_NQR_line_MHz": 9.26}, "Zr16": {"Vzz_1e21_V_per_m2": -7.09, "asymmetry": 0.28, "isotope": "91Zr", "quadrupole_coupling_size_MHz": 30.2, "highest_NQR_line_MHz": 8.92}, "O1": {"Vzz_1e21_V_per_m2": 1.35, "asymmetry": 0.71, "isotope": "17O", "quadrupole_coupling_size_MHz": 0.837, "highest_NQR_line_MHz": 0.232}, "O2": {"Vzz_1e21_V_per_m2": 1.86, "asymmetry": 0.79, "isotope": "17O", "quadrupole_coupling_size_MHz": 1.15, "highest_NQR_line_MHz": 0.315}, "O3": {"Vzz_1e21_V_per_m2": -1.91, "asymmetry": 0.87, "isotope": "17O", "quadrupole_coupling_size_MHz": 1.18, "highest_NQR_line_MHz": 0.319}, "O4": {"Vzz_1e21_V_per_m2": 1.56, "asymmetry": 0.78, "isotope": "17O", "quadrupole_coupling_size_MHz": 0.968, "highest_NQR_line_MHz": 0.266}, "O5": {"Vzz_1e21_V_per_m2": 1.81, "asymmetry": 0.73, "isotope": "17O", "quadrupole_coupling_size_MHz": 1.12, "highest_NQR_line_MHz": 0.31}, "O6": {"Vzz_1e21_V_per_m2": 2.23, "asymmetry": 0.53, "isotope": "17O", "quadrupole_coupling_size_MHz": 1.38, "highest_NQR_line_MHz": 0.395}, "O7": {"Vzz_1e21_V_per_m2": 1.88, "asymmetry": 0.78, "isotope": "17O", "quadrupole_coupling_size_MHz": 1.16, "highest_NQR_line_MHz": 0.319}, "O8": {"Vzz_1e21_V_per_m2": 2.1, "asymmetry": 0.43, "isotope": "17O", "quadrupole_coupling_size_MHz": 1.3, "highest_NQR_line_MHz": 0.377}, "N1": {"Vzz_1e21_V_per_m2": 1.48, "asymmetry": 0.7, "Vzz_axis": "at 28° to its shortest bond (to Zr)", "isotope": "14N", "quadrupole_coupling_size_MHz": 0.734, "highest_NQR_line_MHz": 0.679}, "N2": {"Vzz_1e21_V_per_m2": 1.3, "asymmetry": 0.61, "Vzz_axis": "at 65° to its shortest bond (to Zr)", "isotope": "14N", "quadrupole_coupling_size_MHz": 0.644, "highest_NQR_line_MHz": 0.582}, "N3": {"Vzz_1e21_V_per_m2": 0.92, "asymmetry": 0.73, "Vzz_axis": "at 66° to its shortest bond (to Zr)", "isotope": "14N", "quadrupole_coupling_size_MHz": 0.455, "highest_NQR_line_MHz": 0.424}, "N4": {"Vzz_1e21_V_per_m2": 1.41, "asymmetry": 0.27, "Vzz_axis": "at 34° to its shortest bond (to Zr)", "isotope": "14N", "quadrupole_coupling_size_MHz": 0.697, "highest_NQR_line_MHz": 0.571}, "N5": {"Vzz_1e21_V_per_m2": 1.54, "asymmetry": 0.38, "Vzz_axis": "at 62° to its shortest bond (to Zr)", "isotope": "14N", "quadrupole_coupling_size_MHz": 0.763, "highest_NQR_line_MHz": 0.645}, "N6": {"Vzz_1e21_V_per_m2": 1.48, "asymmetry": 0.39, "Vzz_axis": "at 67° to its shortest bond (to Zr)", "isotope": "14N", "quadrupole_coupling_size_MHz": 0.729, "highest_NQR_line_MHz": 0.618}, "N7": {"Vzz_1e21_V_per_m2": 1.36, "asymmetry": 0.96, "Vzz_axis": "at 74° to its shortest bond (to Zr)", "isotope": "14N", "quadrupole_coupling_size_MHz": 0.671, "highest_NQR_line_MHz": 0.664}, "N8": {"Vzz_1e21_V_per_m2": 1.15, "asymmetry": 0.59, "Vzz_axis": "at 77° to its shortest bond (to Zr)", "isotope": "14N", "quadrupole_coupling_size_MHz": 0.569, "highest_NQR_line_MHz": 0.511}, "N9": {"Vzz_1e21_V_per_m2": 1.4, "asymmetry": 0.18, "Vzz_axis": "at 86° to its shortest bond (to Zr)", "isotope": "14N", "quadrupole_coupling_size_MHz": 0.691, "highest_NQR_line_MHz": 0.549}, "N10": {"Vzz_1e21_V_per_m2": -1.09, "asymmetry": 0.6, "Vzz_axis": "at 51° to its shortest bond (to Zr)", "isotope": "14N", "quadrupole_coupling_size_MHz": 0.54, "highest_NQR_line_MHz": 0.486}, "N11": {"Vzz_1e21_V_per_m2": -1.29, "asymmetry": 0.46, "Vzz_axis": "at 49° to its shortest bond (to Zr)", "isotope": "14N", "quadrupole_coupling_size_MHz": 0.638, "highest_NQR_line_MHz": 0.551}, "N12": {"Vzz_1e21_V_per_m2": 1.34, "asymmetry": 0.5, "Vzz_axis": "at 76° to its shortest bond (to Zr)", "isotope": "14N", "quadrupole_coupling_size_MHz": 0.663, "highest_NQR_line_MHz": 0.581}, "N13": {"Vzz_1e21_V_per_m2": -1.33, "asymmetry": 0.57, "Vzz_axis": "at 26° to its shortest bond (to Zr)", "isotope": "14N", "quadrupole_coupling_size_MHz": 0.658, "highest_NQR_line_MHz": 0.588}, "N14": {"Vzz_1e21_V_per_m2": 1.2, "asymmetry": 0.78, "Vzz_axis": "at 59° to its shortest bond (to Zr)", "isotope": "14N", "quadrupole_coupling_size_MHz": 0.595, "highest_NQR_line_MHz": 0.562}, "N15": {"Vzz_1e21_V_per_m2": 1.31, "asymmetry": 0.53, "Vzz_axis": "at 79° to its shortest bond (to Zr)", "isotope": "14N", "quadrupole_coupling_size_MHz": 0.646, "highest_NQR_line_MHz": 0.57}, "N16": {"Vzz_1e21_V_per_m2": 1.42, "asymmetry": 0.67, "Vzz_axis": "at 23° to its shortest bond (to Zr)", "isotope": "14N", "quadrupole_coupling_size_MHz": 0.7, "highest_NQR_line_MHz": 0.643}}}, "ground_state": {"method": "r²SCAN", "program": "dft", "energy_above_hull_meV_per_atom": 6, "magnetic_order": "none"}, "notes_on_the_results": {"notes": ["By Löwdin's projections, N1's p orbital along the axis of Vzz holds 1.40 electrons, and the two across it 1.44 each on average; N5's p orbital along the axis of Vzz holds 1.40 electrons, and the two across it 1.44 each on average; N6's p orbital along the axis of Vzz holds 1.41 electrons, and the two across it 1.44 each on average. These counts move charge from anions to cations, so they compare only between sites with like neighbours, and to about 0.03 electron. In our tests an imbalance of under 0.2 electron followed the gradient poorly.", "Where the asymmetry is near 1, Vzz's sign and axis say little.", "The remaining notes are on the crystal's structure and ground state.", "The crystal lies 6 meV per atom above another structure of this formula, one from the Materials Project in space group P1 too but with its atoms arranged differently."]}, "run_times": {"this_property": ["r²SCAN single point with electric field gradients (40 atoms, 96 k-points): 92 s on 16 vCPUs (Intel Xeon).", "r²SCAN single point (40 atoms, 96 k-points): 94 s on 16 vCPUs (Intel Xeon).", "Together these used 50 vCPU-minutes."]}}